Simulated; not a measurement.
{"material": "amorphous SiO₂/largely crystalline HfO₂ with an oxide layer of 50% B and 50% Mg", "family": "dipole layers between amorphous silica and largely crystalline hafnia", "design": {"dopant": "Mg", "codopant": "B", "share": 50}, "added_cations_1e14_per_cm2": {"B": 3.63, "Mg": 3.63}, "method": "Learned potentials made this structure. NEP89 quenched the two films, and PET-MAD relaxed them, and then, with every mass set to 25 u, melted the middle of the stack at 5000 K, held it at 3200 K for 4.5 ps, cooled it to 1400 K in 9 ps and then to 100 K, and relaxed it. r²SCAN at 500 eV (PAW, Γ point, dipole correction) then relaxed it for up to 12 steps, towards 0.12 eV/Å. Atoms tagged 0 stayed where the potentials put them, and those tagged 2 moved as one body. The undoped stacks' and crystalline oxides' values were calculated beforehand in the DFT code, with the same PAW files. A threshold shift is the vacuum step of a blank, which is the same stack with a layer of HfO₂, less this stack's.", "check_against_measurements": "This method missed its check: for six elements, differences between mean shifts were 0.32 V off, where 0.25 was allowed and predicting no change gives 0.44. That supports a large change's direction, and not its size. The other quantities are unchecked.", "limits": "There is no silicon channel, gate metal or fixed charge, and the layer was put at the interface by hand. The potentials have no explicit long-range electrostatics. PET-MAD's energies favour large dipoles more than r²SCAN's do, so it probably exaggerates differences between layers. The slab's free faces can set its gap. The melt's height is fixed by an assumed volume for each oxide, which the added thickness mostly repeats.", "note": "This is one small glass. Its step scatters from glass to glass by 0.6 to 1.2 V, depending on the layer, so only the mean of many is a prediction. A state's shares are as the DFT code divides it among the atoms, and another division would give other shares.", "zero_of_the_shifts": "The blank only adds HfO₂ to HfO₂, which should shift nothing, yet its vacuum step lies 0.26 ± 0.05 V from that of the stack with no layer, for an unknown cause. So the zero of these shifts is unsure by about that much, and those from the blank were mostly more negative than the measured ones. This layer's mean shift is negative from the blank and positive from the stack with no layer, so the calculation doesn't show which way it moves a threshold.", "threshold_shift_of_all_cells_V": {"mean": -0.23, "standard_error": 0.079, "cells": 127, "mean_from_the_stack_with_no_layer": 0.039}, "r2SCAN": {"vacuum_step_hafnia_less_silica_eV": -1.602, "slab_gap_eV": 3.659, "highest_filled_state_shares": {"Si": 0.04, "O": 0.94, "Hf": 0.0, "Mg": 0.02, "B": 0.0}, "lowest_empty_state_shares": {"Si": 0.0, "O": 0.4, "Hf": 0.6, "Mg": 0.0, "B": 0.0}, "threshold_shift_V": 0.074, "largest_force_left_eV_per_angstrom": 0.07, "dopants": {"B": {"effective_coordination_number": 2.73, "oxygen_bond_angstrom": 1.346, "share_of_its_oxygens_on_Si": 0.45, "share_of_its_oxygens_on_Hf": 0.36}, "Mg": {"effective_coordination_number": 4.0, "oxygen_bond_angstrom": 1.991, "share_of_its_oxygens_on_Si": 0.4, "share_of_its_oxygens_on_Hf": 0.53}}, "Si_O_Si_bridges": 43, "oxygens_on_one_Si": 11, "O_O_bonds": 0}, "structure_from_the_learned_potentials": {"cell_angstrom": [10.5, 10.5, 28.0], "elements": "Si O O O O O O O O O Si O Si O O Si Si Si O O O O Si O O O O O Si O O Si O O O Si Si O O O O O O O O Si O Si O O Si Si Si O Si Si Si Si O O Si O O Si O O O Si O O Si O O O Hf Hf Hf O O Hf Hf O O O O Hf O O O Hf O O Hf O O O Hf O O Hf Hf Hf O Hf O O O O Hf O Hf O O O Hf Hf O O O O Hf O Hf O Hf O O O O Hf O O O O O O O Hf O O O O Hf Hf Mg Mg B O O O O O O Mg B O O O O Mg B B", "tags": "101111111000101100001001001001001111110001001000101111111000110011000111211211111111222211121212121221211221222221112122212122121222112111211222111111111111111111", "positions_angstrom": [[6.227, 4.007, 11.79], [1.604, 3.578, 8.449], [9.016, 1.643, 9.41], [0.413, 2.831, 10.688], [7.604, 7.315, 13.623], [8.016, 9.768, 9.755], [7.141, 10.436, 12.288], [5.691, 4.674, 10.296], [5.355, 9.859, 10.474], [5.848, 6.997, 8.811], [1.526, 3.075, 6.915], [8.261, 9.441, 5.184], [8.023, 1.362, 12.695], [1.726, 1.472, 6.85], [9.424, 6.975, 11.693], [1.589, 7.665, 14.396], [8.939, 3.014, 5.83], [4.393, 4.19, 6.857], [9.164, 0.213, 7.307], [5.529, 4.785, 5.799], [3.68, 1.365, 9.767], [5.599, 0.946, 6.013], [9.341, 0.075, 5.69], [2.713, 8.868, 14.9], [7.541, 5.536, 7.369], [2.897, 3.779, 6.252], [8.281, 1.253, 14.326], [0.413, 10.182, 5.428], [8.28, 0.438, 8.628], [1.847, 7.379, 12.888], [4.138, 5.215, 8.09], [7.196, 8.347, 5.816], [0.497, 5.42, 10.091], [7.445, 5.254, 11.86], [0.576, 0.184, 9.981], [10.156, 1.426, 10.532], [1.287, 9.368, 9.317], [5.5, 4.509, 13.191], [1.435, 9.415, 7.668], [3.192, 10.084, 5.78], [8.231, 4.339, 5.127], [2.716, 1.656, 12.08], [5.116, 2.912, 7.553], [6.744, 0.899, 8.343], [8.684, 6.718, 9.3], [7.1, 5.345, 5.809], [7.702, 2.66, 6.854], [7.386, 6.855, 8.312], [2.818, 9.37, 9.969], [7.171, 6.848, 5.129], [1.283, 3.999, 9.966], [4.842, 5.819, 9.479], [3.658, 2.5, 10.934], [7.391, 2.749, 12.204], [4.114, 10.317, 9.546], [7.835, 6.769, 12.085], [6.88, 9.525, 10.898], [1.708, 10.411, 6.411], [7.702, 8.119, 7.346], [9.097, 1.572, 5.039], [4.871, 4.485, 14.648], [3.139, 5.04, 16.854], [4.488, 10.1, 8.009], [6.295, 1.896, 7.151], [0.493, 8.028, 9.748], [5.075, 2.701, 11.568], [5.653, 8.899, 5.834], [4.717, 10.113, 6.4], [10.487, 3.394, 6.341], [2.758, 3.819, 10.662], [10.049, 6.762, 10.193], [3.815, 6.574, 10.394], [4.675, 6.013, 22.961], [1.119, 6.047, 19.278], [5.077, 6.099, 17.49], [6.114, 9.516, 21.434], [7.677, 0.826, 18.82], [4.493, 8.54, 13.232], [1.08, 7.884, 17.481], [5.091, 9.455, 17.514], [2.574, 7.728, 18.87], [3.828, 0.654, 17.094], [6.346, 2.406, 19.328], [6.419, 6.095, 19.291], [2.234, 6.015, 22.91], [0.864, 2.515, 21.429], [9.926, 9.514, 22.961], [4.999, 0.766, 21.143], [3.669, 5.943, 19.079], [5.16, 2.378, 17.291], [6.415, 7.755, 17.295], [10.248, 7.765, 21.146], [10.386, 9.545, 17.681], [5.0, 7.764, 21.148], [3.89, 7.793, 17.295], [10.25, 4.266, 21.145], [8.87, 7.619, 15.151], [2.234, 2.515, 22.902], [8.852, 5.82, 18.6], [8.78, 4.263, 22.538], [6.117, 2.514, 21.439], [7.588, 4.218, 18.888], [9.926, 6.014, 22.961], [7.721, 7.76, 18.802], [3.662, 9.56, 19.039], [5.0, 4.263, 21.147], [2.275, 0.762, 20.947], [6.389, 0.733, 17.279], [0.865, 6.015, 21.435], [2.234, 9.518, 22.908], [3.528, 4.262, 22.535], [7.485, 2.517, 22.917], [7.528, 4.26, 20.954], [6.116, 4.211, 17.566], [2.306, 4.332, 18.755], [10.457, 6.072, 17.371], [7.527, 0.77, 20.954], [3.603, 2.696, 18.563], [7.526, 7.764, 20.953], [4.675, 9.514, 22.958], [3.528, 0.763, 22.533], [1.172, 2.444, 19.306], [6.114, 6.013, 21.437], [8.752, 2.559, 18.444], [3.529, 7.763, 22.536], [7.484, 9.518, 22.908], [6.386, 9.477, 19.238], [2.278, 4.266, 20.949], [1.124, 9.625, 19.328], [8.779, 7.764, 22.537], [9.928, 2.513, 22.958], [10.248, 0.764, 21.143], [5.0, 9.416, 15.326], [3.238, 4.795, 14.482], [4.675, 2.512, 22.961], [9.409, 5.839, 15.709], [7.921, 9.532, 15.061], [2.527, 0.821, 18.84], [7.485, 6.016, 22.91], [1.184, 0.652, 17.243], [9.082, 7.976, 17.188], [2.277, 7.764, 20.952], [0.864, 9.515, 21.433], [8.78, 0.764, 22.537], [2.466, 0.177, 15.792], [3.361, 7.69, 11.787], [2.324, 1.577, 13.273], [5.4, 5.734, 15.54], [1.918, 1.379, 14.427], [0.158, 8.353, 14.784], [1.717, 6.351, 15.438], [0.709, 4.207, 17.414], [9.179, 0.476, 16.492], [6.415, 9.027, 13.814], [2.688, 5.361, 15.582], [6.947, 7.976, 11.345], [8.912, 9.679, 19.018], [4.98, 3.042, 15.44], [9.47, 1.087, 11.966], [0.012, 2.367, 17.604], [8.458, 0.273, 15.313], [4.077, 8.886, 14.468]]}, "structure_after_r2SCAN": {"cell_angstrom": [10.5, 10.5, 28.0], "elements": "Si O O O O O O O O O Si O Si O O Si Si Si O O O O Si O O O O O Si O O Si O O O Si Si O O O O O O O O Si O Si O O Si Si Si O Si Si Si Si O O Si O O Si O O O Si O O Si O O O Hf Hf Hf O O Hf Hf O O O O Hf O O O Hf O O Hf O O O Hf O O Hf Hf Hf O Hf O O O O Hf O Hf O O O Hf Hf O O O O Hf O Hf O Hf O O O O Hf O O O O O O O Hf O O O O Hf Hf Mg Mg B O O O O O O Mg B O O O O Mg B B", "tags": "101111111000101100001001001001001111110001001000101111111000110011000111211211111111222211121212121221211221222221112122212122121222112111211222111111111111111111", "positions_angstrom": [[6.289, 4.016, 11.652], [1.604, 3.578, 8.449], [9.034, 1.638, 9.406], [0.473, 2.798, 10.691], [7.585, 7.352, 13.555], [8.03, 9.754, 9.725], [7.147, 10.491, 12.209], [5.785, 4.664, 10.165], [5.347, 9.863, 10.452], [5.848, 6.997, 8.811], [1.526, 3.075, 6.915], [8.261, 9.441, 5.184], [8.045, 1.405, 12.601], [1.726, 1.472, 6.85], [9.437, 7.018, 11.678], [1.62, 7.887, 14.193], [8.939, 3.014, 5.83], [4.393, 4.19, 6.857], [9.164, 0.213, 7.307], [5.529, 4.785, 5.799], [3.621, 1.342, 9.757], [5.599, 0.946, 6.013], [9.341, 0.075, 5.69], [2.734, 9.102, 14.694], [7.541, 5.536, 7.369], [2.897, 3.779, 6.252], [8.25, 1.37, 14.232], [0.413, 10.182, 5.428], [8.28, 0.438, 8.628], [1.834, 7.609, 12.68], [4.138, 5.215, 8.09], [7.196, 8.347, 5.816], [0.487, 5.396, 10.105], [7.484, 5.286, 11.773], [0.6, 0.164, 9.966], [10.189, 1.41, 10.507], [1.293, 9.346, 9.304], [5.492, 4.536, 13.0], [1.435, 9.415, 7.668], [3.192, 10.084, 5.78], [8.231, 4.339, 5.127], [2.834, 1.734, 12.125], [5.116, 2.912, 7.553], [6.744, 0.899, 8.343], [8.69, 6.714, 9.296], [7.1, 5.345, 5.809], [7.702, 2.66, 6.854], [7.386, 6.855, 8.312], [2.832, 9.331, 9.962], [7.171, 6.848, 5.129], [1.307, 3.995, 9.967], [4.862, 5.808, 9.453], [3.701, 2.514, 10.882], [7.46, 2.789, 12.062], [4.103, 10.315, 9.533], [7.839, 6.798, 12.026], [6.881, 9.546, 10.849], [1.708, 10.411, 6.411], [7.702, 8.119, 7.346], [9.097, 1.572, 5.039], [4.868, 4.604, 14.447], [3.175, 5.256, 16.641], [4.488, 10.1, 8.009], [6.295, 1.896, 7.151], [0.508, 8.002, 9.716], [5.164, 2.685, 11.403], [5.653, 8.899, 5.834], [4.717, 10.113, 6.4], [10.487, 3.394, 6.341], [2.796, 3.831, 10.634], [10.06, 6.754, 10.185], [3.851, 6.523, 10.408], [4.762, 6.197, 22.725], [1.203, 6.225, 19.051], [5.149, 6.271, 17.25], [6.2, 9.7, 21.198], [7.767, 0.993, 18.564], [4.522, 8.63, 13.08], [1.158, 8.061, 17.268], [5.149, 9.637, 17.296], [2.657, 7.904, 18.639], [3.874, 0.833, 16.886], [6.425, 2.575, 19.086], [6.496, 6.268, 19.058], [2.32, 6.199, 22.673], [0.95, 2.699, 21.193], [10.012, 9.698, 22.724], [5.086, 0.95, 20.907], [3.76, 6.116, 18.858], [5.227, 2.55, 17.098], [6.49, 7.918, 17.051], [10.335, 7.949, 20.91], [10.447, 9.706, 17.485], [5.087, 7.948, 20.911], [3.965, 7.968, 17.074], [10.336, 4.45, 20.909], [8.932, 7.762, 14.97], [2.32, 2.699, 22.666], [8.924, 5.975, 18.373], [8.866, 4.447, 22.302], [6.203, 2.698, 21.203], [7.662, 4.388, 18.653], [10.012, 6.198, 22.724], [7.782, 7.926, 18.571], [3.735, 9.741, 18.82], [5.086, 4.447, 20.91], [2.362, 0.946, 20.711], [6.447, 0.905, 17.046], [0.951, 6.2, 21.198], [2.32, 9.702, 22.671], [3.614, 4.446, 22.299], [7.571, 2.701, 22.68], [7.614, 4.444, 20.718], [6.19, 4.384, 17.332], [2.395, 4.512, 18.529], [10.544, 6.243, 17.161], [7.614, 0.954, 20.718], [3.674, 2.876, 18.362], [7.613, 7.948, 20.717], [4.761, 9.698, 22.722], [3.614, 0.947, 22.296], [1.244, 2.628, 19.076], [6.2, 6.197, 21.2], [8.829, 2.738, 18.219], [3.615, 7.947, 22.3], [7.571, 9.702, 22.671], [6.461, 9.652, 18.995], [2.364, 4.45, 20.712], [1.203, 9.807, 19.103], [8.865, 7.948, 22.3], [10.014, 2.697, 22.722], [10.335, 0.948, 20.906], [5.031, 9.598, 15.128], [3.244, 4.936, 14.274], [4.761, 2.696, 22.725], [9.508, 5.998, 15.501], [7.935, 9.633, 14.916], [2.583, 0.998, 18.615], [7.571, 6.2, 22.673], [1.213, 0.828, 17.036], [9.159, 8.124, 16.996], [2.363, 7.948, 20.716], [0.951, 9.699, 21.197], [8.866, 0.948, 22.301], [2.49, 0.409, 15.585], [3.381, 7.833, 11.608], [2.31, 1.859, 13.26], [5.419, 5.869, 15.305], [1.832, 1.773, 14.402], [0.196, 8.565, 14.614], [1.792, 6.573, 15.216], [0.798, 4.387, 17.187], [9.151, 0.591, 16.372], [6.429, 9.08, 13.697], [2.727, 5.556, 15.362], [6.95, 8.003, 11.297], [8.988, 9.837, 18.833], [4.955, 3.179, 15.26], [9.504, 1.068, 11.938], [0.093, 2.57, 17.384], [8.436, 0.38, 15.193], [4.101, 9.06, 14.28]]}, "run_times": ["melt and quench of 2 cells with the learned potential PET-MAD, 64 runs (162 atoms): 2,674 to 4,575 s each on 4 vCPUs (AMD EPYC, Intel Xeon).", "r²SCAN relaxation, 128 runs (162 atoms): 99 to 1,332 s each on 16 vCPUs (AMD EPYC, Intel Xeon).", "HSE06 single point, 4 runs (162 atoms): 365 to 832 s each on 16 vCPUs (AMD EPYC, Intel Xeon)."]}